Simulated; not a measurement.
{"formula": "Bi4As2S3", "space_group": "P-3m1", "property": "dielectric response", "method": {"name": "r²SCAN perturbation theory for the field, and r²SCAN+rVV10 finite displacements for the vibrations, at 0 K", "program": "dft", "known_error": "In our tests of r²SCAN on salts of Pb or Bi, without spin–orbit coupling, the electronic permittivity was typically 26% too low where it was over 10 (6 crystals)."}, "notes": ["The indices and the reflectance, at normal incidence, hold well below the gap and above the vibrations, and the polarisability is by Clausius and Mossotti's relation. A single permittivity is a mean over directions, and the single index and the reflectance follow from the mean electronic permittivity. The principal indices are listed lowest first, and the birefringence is their spread.", "Tensors have x along a and y in the plane of a and b, and a Born tensor is that of the atom at its site's listed position, with a row for each direction of the field. An element's sites are numbered in the structure's order.", "The listed frequencies are harmonic, at Γ and transverse, with each degenerate set given once, and a negative one is imaginary. Stability away from Γ wasn't calculated.", "The remaining notes are on the crystal's structure and ground state.", "Without spin–orbit coupling, the gap in r²SCAN+rVV10 of a compound of Pb, Bi or Po can be far wider than the real one, as it is in PbTe and Bi₂Te₃.", "With spin–orbit coupling a gap in r²SCAN+rVV10 is usually too narrow, so it needn't be nearer the real one than the gap without."], "caution": "Some of these results are doubtful; see the notes after them.", "structure": {"cell": {"a": 4.109, "c": 16.239}, "sites": [["Bi", "2c", 0, 0, 0.3339], ["Bi", "2d", "1/3", "2/3", 0.1126], ["As", "2d", "1/3", "2/3", 0.7887], ["S", "1a", 0, 0, 0], ["S", "2d", "1/3", "2/3", 0.4179]], "relaxed_in": "r²SCAN+rVV10", "starting_structure": "a calculated one from the Alexandria database"}, "values": {"static_permittivity": null, "electronic_permittivity": 25.7, "ionic_permittivity": null, "refractive_index": 5.07, "principal_refractive_indices": [3.859, 5.576, 5.576], "birefringence": 1.717, "reflectance_below_the_gap": 0.45, "electronic_polarisability_Å3_per_formula_unit": 50.5, "static_permittivity_tensor": null, "electronic_permittivity_tensor": [[31.1, 0, 0], [0, 31.1, 0], [0, 0, 14.9]], "born_charges_e": [{"site": "Bi1", "mean": 6.71, "tensor": [[8.5, 0, 0], [0, 8.5, 0], [0, 0, 3.11]]}, {"site": "Bi2", "mean": 5.93, "tensor": [[7.44, 0, 0], [0, 7.44, 0], [0, 0, 2.91]]}, {"site": "As", "mean": -4.92, "tensor": [[-6.11, 0, 0], [0, -6.11, 0], [0, 0, -2.54]]}, {"site": "S1", "mean": -6.13, "tensor": [[-7.28, 0, 0], [0, -7.28, 0], [0, 0, -3.82]]}, {"site": "S2", "mean": -4.66, "tensor": [[-6.2, 0, 0], [0, -6.2, 0], [0, 0, -1.57]]}], "infrared_active_frequencies_cm-1": [-3, 61, 78, 164, 172, 191, 213, 242], "permittivity_that_each_adds": null, "other_optical_frequencies_cm-1": [18, 48, 55, 100, 125, 186, 202, 245], "highest_polar_longitudinal_frequency_cm-1": 242}, "ground_state": {"method": "r²SCAN+rVV10", "program": "dft", "energy_above_hull_meV_per_atom": 60, "magnetic_order": "none"}, "notes_on_the_results": {"notes": ["The least direct gap is only 0.94 eV in r²SCAN, whose gaps are usually too narrow, and spin–orbit coupling is left out, so the electronic permittivity and the figures that follow from it may be far off.", "The static permittivity is too unsure to count as a result. A polar vibration, at 3i cm⁻¹, is too near zero to tell whether the crystal would distort, since for such a vibration a real frequency under 20 cm⁻¹ can't be told from an imaginary one. From the electrons and the real vibrations alone, the static permittivity would be 136 in the plane of a and b and 21.9 along c, with a mean of 97.8.", "The lowest optical vibration's kinetic energy is 41% Bi, 33% As and 26% S, and the highest one's 88% S and 11% Bi.", "By site, the lowest vibration's kinetic energy is 40% Bi1, 33% As and 21% S1.", "Spin–orbit coupling closes the gap in r²SCAN+rVV10, so these values, which leave it out, may be far off.", "The structure's symmetry forbids piezoelectricity.", "The remaining notes are on the crystal's structure and ground state.", "The crystal's relaxation moved far from the starting structure."]}, "run_times": {"this_property": ["r²SCAN+rVV10 finite-difference Γ-point phonons with their ground state, 2 runs (9 atoms): 52 s (144 k-points) and 1.7 min (441 k-points) on 16 vCPUs (AMD EPYC).", "r²SCAN DFPT permittivity and Born charges with their ground state (9 atoms, 144 k-points, 972-point k-mesh for the density and further k-points of its own for the field's response): 2.9 min on 16 vCPUs (AMD EPYC).", "Together these used 87 vCPU-minutes."]}}